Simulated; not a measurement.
{"material": "amorphous Sn₆₉Ga₁₄Si₁₁In₆ oxide", "family": "amorphous oxide semiconductors", "design": {"base": "Sn", "second": "In", "second_percent": 6, "third": "Si", "third_percent": 11, "fourth": "Ga", "fourth_percent": 14}, "nominal_atomic_percent": {"Ga": 4.83, "In": 2.07, "O": 65.52, "Si": 3.79, "Sn": 23.79}, "method": "One cell of this glass, which learned potentials quenched from the melt and DFT then relaxed. One cell's values scatter about the glass's. Springs kept the hot anions from pairing. So fast a quench leaves more disorder than a real glass has, and the composition may really crystallise or unmix. VASP then calculated the cells in r²SCAN+rVV10 at one k-point, without spin. A cell counts as relaxed if no force is over 0.15 eV/Å. A learned potential proposes how the ions follow a strain or a field, and directions in which it slides are pinned. That can leave one cell's modulus a fifth too high. The moduli are Voigt's averages, an upper bound. Neighbours are counted within 1.32 times the cation's usual distance to its three nearest anions, and their means are over the cations. The mean bond length averages each kind of bond's median. The formation energy is from the elements' crystals and molecules, whose runs had their own cutoff and k-meshes, with no correction. The electrons' responses are plain r²SCAN's. The spectrum is of independent electrons on a finer mesh, with the empty bands raised by HSE06's shift. Tauc's line is fitted where α is 30,000 to 200,000 per cm, and no gap is given where it ends well below the cells' lowest transitions. The index is at 633 nm, from ε∞ in a finite field, with that spectrum's dispersion.", "check_against_measurements": {"summary": "Against measurements on dense films and bulk glasses of oxides and oxynitrides, this method's mean error, and its root-mean-square error in a change, were: density 1% low and 5% (45 cases); Young's modulus 18% low and 21% (29 cases); index 1% high and 3% (34 cases); dielectric constant κ 3% low and 37% (76 cases); Tauc gap 13% low and 23% (31 cases, and 1 with no value). Over amorphous materials of all sorts, they were 1% high and 2% for 50 bond lengths, and 1% high and 13% for 53 coordination numbers. No formation energy or thermal conductivity was compared.", "properties": {"density": {"bar": "met", "least_change_taken_as_resolved": "12%"}, "Young's modulus": {"bar": "missed, with an error in a change of 21% (23% among films), against a bar of 11% and 64% for predicting no change", "least_change_taken_as_resolved": "26%"}, "refractive index": {"bar": "missed, with an error in a change of 4.1% among films, against a bar of 3.5% and 19% for predicting no change", "least_change_taken_as_resolved": "7%"}, "dielectric constant κ": {"bar": "missed, with an error in a change of 37% (45% among films), against a bar of 15% and 90% for predicting no change", "least_change_taken_as_resolved": "57%"}, "mean bond length": {"bar": "missed, with an error in a change of 2.7% among films, against a bar of 2% and 22% for predicting no change", "least_change_taken_as_resolved": "4%"}, "mean coordination number": {"bar": "missed, with an error in a change of 13% (15% among films), against a bar of 10% and 69% for predicting no change", "least_change_taken_as_resolved": "17%"}}}, "atoms_in_the_cell": {"Ga": 5, "In": 1, "O": 65, "Si": 4, "Sn": 24}, "density_g_per_cm3": 5.963, "youngs_modulus_gpa": 126.689, "mean_coordination": 5.471, "mean_bond_length_angstrom": 2.005, "formation_energy_ev_per_atom": -1.918, "bulk_modulus_gpa": 109.219, "shear_modulus_gpa": 48.478, "failures": [], "structure_from_the_learned_potential": {"cubic_cell_side_angstrom": 10.772, "positions_angstrom": {"Ga": [[1.595, 3.805, 0.623], [10.173, 6.72, 8.446], [4.128, 3.319, 2.225], [9.702, 4.611, 10.661], [6.074, 8.972, 5.731]], "In": [[4.187, 5.704, 4.79]], "O": [[3.059, 3.061, 8.951], [6.309, 5.683, 0.47], [5.982, 3.562, 2.58], [0.707, 4.911, 4.625], [5.877, 9.171, 3.756], [2.238, 1.604, 0.207], [6.029, 2.438, 8.137], [6.011, 2.743, 10.735], [2.838, 6.328, 9.532], [5.82, 9.928, 7.472], [1.949, 9.386, 0.122], [3.191, 4.279, 3.56], [8.642, 1.266, 8.041], [6.434, 8.446, 0.91], [3.744, 6.969, 0.936], [3.482, 4.157, 0.702], [8.454, 4.168, 1.275], [2.653, 8.754, 8.151], [8.775, 3.412, 9.374], [4.422, 0.894, 9.596], [4.169, 9.778, 1.697], [7.738, 4.829, 4.224], [8.941, 9.606, 2.205], [1.657, 7.209, 5.955], [6.018, 7.109, 8.94], [0.895, 7.706, 2.02], [9.362, 7.336, 6.944], [1.099, 3.435, 2.337], [4.164, 9.206, 5.715], [4.967, 4.913, 8.467], [0.315, 8.81, 4.255], [3.425, 7.373, 3.711], [6.898, 0.417, 9.763], [0.762, 5.594, 7.982], [5.651, 1.283, 4.582], [3.776, 1.48, 6.596], [2.212, 0.486, 8.557], [2.701, 10.347, 3.637], [5.685, 6.321, 3.185], [10.131, 9.757, 7.615], [8.214, 2.184, 3.206], [6.596, 7.185, 6.224], [5.24, 4.023, 5.587], [0.418, 2.483, 7.531], [8.818, 1.079, 0.871], [0.702, 0.683, 2.565], [8.554, 6.842, 1.594], [1.757, 10.218, 6.093], [1.523, 2.6, 4.86], [2.725, 4.605, 6.577], [7.109, 5.154, 7.283], [7.882, 9.658, 6.084], [4.385, 6.608, 6.769], [8.859, 7.511, 4.424], [9.425, 4.543, 6.614], [10.01, 0.347, 4.772], [3.712, 1.556, 2.362], [8.947, 6.073, 9.677], [6.457, 0.59, 1.771], [0.114, 3.137, 10.559], [8.204, 9.005, 9.758], [0.689, 5.467, 0.359], [10.616, 0.182, 9.997], [0.391, 7.826, 9.542], [7.875, 2.385, 5.903]], "Si": [[2.931, 1.579, 9.525], [5.833, 6.222, 7.556], [1.587, 3.861, 3.777], [5.854, 1.652, 9.56]], "Sn": [[0.663, 4.149, 6.532], [3.701, 10.389, 7.263], [2.369, 8.638, 4.827], [7.934, 3.272, 7.589], [8.305, 6.045, 5.772], [4.493, 5.555, 10.349], [9.492, 0.695, 2.831], [2.358, 0.033, 1.516], [9.785, 9.061, 5.776], [1.723, 7.27, 0.287], [5.011, 0.17, 3.166], [7.429, 7.19, 10.388], [4.186, 3.298, 7.246], [7.588, 10.125, 0.648], [7.264, 5.451, 2.352], [6.692, 2.952, 4.533], [10.215, 1.883, 9.15], [2.525, 6.659, 7.602], [4.866, 7.957, 2.322], [9.899, 7.877, 2.756], [0.957, 9.685, 8.98], [7.381, 2.436, 1.356], [1.25, 0.686, 4.638], [7.81, 10.242, 8.044]]}}, "structure_relaxed_by_dft": {"cubic_cell_side_angstrom": 10.753, "positions_angstrom": {"Ga": [[1.598, 3.791, 0.618], [10.153, 6.705, 8.437], [4.124, 3.317, 2.227], [9.689, 4.6, 10.644], [6.061, 8.956, 5.71]], "In": [[4.216, 5.699, 4.767]], "O": [[3.06, 3.064, 8.932], [6.3, 5.664, 0.472], [5.978, 3.56, 2.575], [0.701, 4.929, 4.621], [5.87, 9.152, 3.748], [2.236, 1.614, 0.218], [6.011, 2.429, 8.112], [5.986, 2.744, 10.713], [2.835, 6.308, 9.514], [5.807, 9.916, 7.453], [1.952, 9.37, 0.125], [3.189, 4.283, 3.559], [8.625, 1.252, 8.029], [6.423, 8.438, 0.908], [3.746, 6.947, 0.937], [3.485, 4.142, 0.694], [8.452, 4.158, 1.285], [2.661, 8.738, 8.148], [8.737, 3.391, 9.379], [4.404, 0.888, 9.574], [4.16, 9.762, 1.685], [7.729, 4.819, 4.22], [8.938, 9.593, 2.194], [1.588, 7.246, 5.983], [5.998, 7.095, 8.931], [0.905, 7.694, 2.023], [9.336, 7.33, 6.936], [1.093, 3.43, 2.336], [4.148, 9.189, 5.702], [4.956, 4.904, 8.443], [0.31, 8.808, 4.235], [3.413, 7.359, 3.706], [6.878, 0.41, 9.745], [0.759, 5.57, 7.977], [5.656, 1.266, 4.583], [3.748, 1.471, 6.566], [2.194, 0.494, 8.544], [2.695, 10.33, 3.637], [5.686, 6.316, 3.179], [10.116, 9.737, 7.609], [8.2, 2.178, 3.197], [6.576, 7.168, 6.207], [5.239, 4.005, 5.57], [0.412, 2.463, 7.512], [8.811, 1.085, 0.854], [0.709, 0.699, 2.558], [8.542, 6.834, 1.581], [1.742, 10.204, 6.094], [1.511, 2.614, 4.862], [2.716, 4.6, 6.562], [7.094, 5.145, 7.271], [7.875, 9.641, 6.054], [4.37, 6.601, 6.748], [8.847, 7.476, 4.408], [9.411, 4.535, 6.611], [9.994, 0.361, 4.764], [3.701, 1.555, 2.37], [8.919, 6.055, 9.658], [6.439, 0.592, 1.764], [0.124, 3.124, 10.523], [8.193, 8.983, 9.733], [0.687, 5.462, 0.361], [10.591, 0.163, 9.997], [0.392, 7.811, 9.534], [7.877, 2.37, 5.9]], "Si": [[2.918, 1.583, 9.51], [5.815, 6.21, 7.541], [1.58, 3.876, 3.772], [5.837, 1.647, 9.538]], "Sn": [[0.66, 4.136, 6.519], [3.689, 10.366, 7.258], [2.353, 8.622, 4.817], [7.924, 3.266, 7.584], [8.293, 6.031, 5.765], [4.489, 5.531, 10.326], [9.489, 0.705, 2.819], [2.357, 0.037, 1.515], [9.781, 9.045, 5.772], [1.732, 7.255, 0.287], [5.0, 0.169, 3.164], [7.412, 7.177, 10.373], [4.174, 3.289, 7.218], [7.581, 10.11, 0.642], [7.261, 5.439, 2.352], [6.695, 2.934, 4.526], [10.198, 1.862, 9.137], [2.514, 6.64, 7.585], [4.856, 7.948, 2.314], [9.884, 7.858, 2.747], [0.959, 9.664, 8.968], [7.37, 2.436, 1.342], [1.254, 0.698, 4.645], [7.793, 10.217, 8.022]]}}, "run_times": ["melt and quench on the learned potential PET-MAD-S 1.6 (with VASP's single points, to correct its pressure), 6 runs (96 to 101 atoms): 3,812 to 7,256 s each on 16 vCPUs (AMD EPYC).", "r²SCAN+rVV10 relaxation in VASP, 6 runs (96 to 101 atoms): 793 to 1,284 s each on 16 vCPUs (AMD EPYC, Intel Xeon).", "r²SCAN response to a field in VASP, 4 runs (96 to 101 atoms): 1,578 to 2,891 s each on 16 vCPUs (AMD EPYC, Intel Xeon).", "r²SCAN+rVV10 force constants in VASP, 4 runs (96 to 101 atoms): 1,697 to 2,220 s each on 16 vCPUs (AMD EPYC, Intel Xeon).", "r²SCAN+rVV10 elastic constants in VASP, 6 runs (96 to 101 atoms): 2,208 to 2,892 s each on 16 vCPUs (AMD EPYC, Intel Xeon).", "HSE06 levels in VASP, 4 runs (96 to 101 atoms): 296 to 401 s each on 16 vCPUs (AMD EPYC, Intel Xeon).", "r²SCAN optical spectrum in VASP, 4 runs (96 to 101 atoms): 1,487 to 1,910 s each on 16 vCPUs (AMD EPYC, Intel Xeon)."]}